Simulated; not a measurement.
{"formula": "Zr3N4", "space_group": "Pnma", "property": "core-level shift in X-ray photoemission", "of": {"line": "Zr 3d", "reference": "zirconium, in space group 194"}, "method": {"name": "r²SCAN without spin–orbit coupling, with a core electron taken out of one atom in a supercell of 84 atoms, and the valence electrons relaxed (ΔSCF). Our own script subtracts the reference crystal's result", "program": "VASP 6.6.1, with our DFT code and pydefect 0.10.1 for a charged supercell's images", "known_error": "In our tests on 31 lines of mostly covalent crystals with a gap and no oxygen or halogen, it missed the measured shifts by 0.3 eV on average, usually too high, and by about 0.9 in diamond, AlN and ZnS, while in ionic oxides most shifts were about 1 eV too high."}, "notes": ["The hole leaves the supercell charged. The screening part includes a correction of +0.21 eV for its periodic images, with the electrons' permittivity of 9.0 to 10.0 that our DFT code gives in r²SCAN.", "Counted from the valence band's top, as the known error's measurements of such crystals are too, a shift tells as much of that top as of the atom's charge. Counted from the Fermi level, as most spectra are, the line would lie higher by up to that top's real distance from the conduction band. The top is r²SCAN's, whose error differs between kinds of state, so a small shift between two crystals with unlike tops may be the functional's.", "The sites of Zr are numbered as the structure lists them, and a value without a site is the mean over its atoms.", "A positive shift is a higher binding energy than the reference's. The initial-state part is from the level's depth in the ground state, and the screening part is positive where the hole is screened less well than in the reference. Satellites, vibrations and surfaces are left out.", "The level's depth is from the crystal's own cell, and the screening part from two runs of the supercell with the same settings, with the hole and without. There the hole's atom is a species of its own, and the others may have softer PAW files.", "The reference was calculated at its measured structure.", "The remaining notes are on the crystal's structure and ground state.", "The gap in r²SCAN is typically 20 to 30% too narrow, by our tests."], "values": {"binding_energy_from_the_valence_band_top_eV": 179.63, "binding_energy_shift_eV": 0.83, "initial_state_part_eV": -0.49, "screening_part_eV": 1.32, "binding_energy_from_the_valence_band_top_by_site_eV": {"Zr1": 179.49, "Zr2": 179.6, "Zr3": 179.79}, "binding_energy_shift_by_site_eV": {"Zr1": 0.69, "Zr2": 0.8, "Zr3": 0.99}, "initial_state_part_by_site_eV": {"Zr1": -0.69, "Zr2": -0.49, "Zr3": -0.29}, "screening_part_by_site_eV": {"Zr1": 1.38, "Zr2": 1.3, "Zr3": 1.28}, "counted_from": "the valence band's top", "reference_counted_from": "the Fermi level"}, "structure": {"cell": {"a": 9.797, "b": 3.282, "c": 10.817}, "sites": [["Zr", "4c", 0.0691, 0.25, 0.1249], ["Zr", "4c", 0.1069, 0.25, 0.5935], ["Zr", "4c", 0.2308, 0.25, 0.8529], ["N", "4c", 0.006, 0.25, 0.7745], ["N", "4c", 0.2624, 0.25, 0.2151], ["N", "4c", 0.3567, 0.25, 0.4819], ["N", "4c", 0.397, 0.25, 0.9723]], "relaxed_in": "r²SCAN", "starting_structure": "a calculated one from the Materials Project"}, "ground_state": {"method": "r²SCAN", "program": "our DFT code", "energy_above_hull_meV_per_atom": 0, "magnetic_order": "none"}, "run_times": {"this_property": ["Our DFT code, r²SCAN DFPT permittivity and Born charges with their ground state (28 atoms, 81 k-points, 81-point k-mesh for the density and further k-points of its own for the field's response): 56 s on 16 vCPUs (AMD EPYC).", "pydefect, image-charge correction: 1 s on 4 vCPUs (AMD EPYC).", "Its runs, timed or not, include those on its reference."]}}